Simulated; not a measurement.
{"formula": "ZrCl4", "space_group": "P2/c", "property": "dielectric response", "method": {"name": "r²SCAN perturbation theory for the field, and r²SCAN+rVV10 finite displacements for the vibrations, at 0 K", "program": "dft", "known_error": "In our tests against measurements, in r²SCAN, electronic permittivities under 5, in transition metals' compounds, were typically 10% off (4 crystals), and static ones under 20 were 4% off (85, mostly measured at room temperature)."}, "notes": ["The indices and the reflectance, at normal incidence, hold well below the gap and above the vibrations, and the polarisability is by Clausius and Mossotti's relation. A single permittivity is a mean over directions, and the single index and the reflectance follow from the mean electronic permittivity. The principal indices are listed lowest first, and the birefringence is their spread.", "Tensors have x along a and y in the plane of a and b, and a Born tensor is that of the atom at its site's listed position, with a row for each direction of the field. An element's sites are numbered in the structure's order.", "The listed frequencies are harmonic, at Γ and transverse, with each degenerate set given once. Stability away from Γ wasn't calculated.", "The remaining notes are on the crystal's structure and ground state.", "The gap of a halide in r²SCAN+rVV10 is typically 25 to 35% too narrow, by our tests."], "structure": {"cell": {"a": 6.307, "b": 7.341, "c": 6.214, "beta": 109.05}, "sites": [["Zr", "2e", 0, 0.1672, 0.25], ["Cl", "4g", 0.2306, 0.1093, 0.9973], ["Cl", "4g", 0.2572, 0.3684, 0.4852]], "relaxed_in": "r²SCAN+rVV10", "starting_structure": "a measured one from the Crystallography Open Database"}, "values": {"static_permittivity": 5.93, "electronic_permittivity": 3.27, "ionic_permittivity": 2.66, "refractive_index": 1.81, "principal_refractive_indices": [1.752, 1.801, 1.868], "birefringence": 0.116, "reflectance_below_the_gap": 0.083, "electronic_polarisability_Å3_per_formula_unit": 14.0, "static_permittivity_tensor": [[4.19, 0, -1.2], [0, 4.83, 0], [-1.2, 0, 8.77]], "electronic_permittivity_tensor": [[3.07, 0, -0.02], [0, 3.24, 0], [-0.02, 0, 3.49]], "born_charges_e": [{"site": "Zr", "mean": 4.09, "tensor": [[3.37, 0, -0.2], [0, 4.01, 0], [-0.19, 0, 4.89]]}, {"site": "Cl1", "mean": -1.11, "tensor": [[-0.99, 0.07, 0.49], [0.07, -0.91, -0.61], [0.53, -0.73, -1.43]]}, {"site": "Cl2", "mean": -0.93, "tensor": [[-0.69, -0.47, -0.39], [-0.54, -1.1, -0.64], [-0.44, -0.59, -1.01]]}], "infrared_active_frequencies_cm-1": [54, 87, 96, 121, 127, 155, 191, 225, 286, 289, 383, 395], "permittivity_that_each_adds": [0.21, 0.0, 0.4, 0.6, 0.1, 0.01, 0.3, 0.1, 0.43, 0.18, 0.14, 0.2], "other_optical_frequencies_cm-1": [47, 81, 81, 95, 96, 107, 132, 140, 147, 206, 221, 284, 306, 391, 405], "highest_polar_longitudinal_frequency_cm-1": 432}, "ground_state": {"method": "r²SCAN+rVV10", "program": "dft", "energy_above_hull_meV_per_atom": 0, "magnetic_order": "none"}, "notes_on_the_results": {"notes": ["Of the 2.66 that the ions add to the mean permittivity, 0.60 comes from the vibration at 121 cm⁻¹ (kinetic energy 73% Cl and 27% Zr), 0.43 from that at 286 cm⁻¹ (63% Cl and 37% Zr) and 0.40 from that at 96 cm⁻¹ (82% Cl and 18% Zr). The lowest vibration that adds 0.1 or more is at 54 cm⁻¹ (98% Cl), and adds 0.21. The polar vibrations' mean frequency, weighted by what each adds and taken over inverse squares, is 121 cm⁻¹.", "The lowest optical vibration's kinetic energy is 80% Cl and 20% Zr, and the highest one's 76% Cl and 24% Zr.", "The structure's symmetry forbids piezoelectricity."]}, "run_times": {"this_property": ["r²SCAN+rVV10 finite-difference Γ-point phonons with their ground state (10 atoms, 45 k-points): 30 s on 16 vCPUs (AMD EPYC).", "r²SCAN DFPT permittivity and Born charges with their ground state (10 atoms, 45 k-points, further k-points of its own for the field's response): 8 s on 16 vCPUs (AMD EPYC).", "Together these used 10 vCPU-minutes."]}}